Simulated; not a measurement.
{"formula": "Hf2ON2", "space_group": "P1", "property": "effective masses", "method": {"name": "r²SCAN without spin–orbit coupling or phonons, as the bare bands' conductivity masses, averaged over each edge's carriers at 300 K", "program": "The DFT code and BoltzTraP2 26.3.1", "known_error": "In our tests against HSE06 with spin–orbit coupling, r²SCAN's mean masses were 8% off for the electrons of 12 semiconductors and 13% off for the holes of nine, which were mostly too light."}, "notes": ["A carrier's mass is the harmonic mean over directions.", "The distance to the next band is the least at one k-point, among the states within 0.1 eV of the edge.", "Coordinates of k are in the reciprocal axes of the conventional cell.", "The remaining notes are on the crystal's structure and ground state.", "The gap in r²SCAN is typically 20 to 30% too narrow, by our tests."], "caution": "The crystal's structure or ground state is in some doubt; see the notes after the results.", "structure": {"cell": {"a": 8.681, "b": 8.705, "c": 8.712, "alpha": 109.54, "beta": 109.54, "gamma": 109.22}, "sites": [["Hf", "1a", 0, 0, 0], ["Hf", "1a", 0.0004, 0.5081, 0.494], ["Hf", "1a", 0.0399, 0.3023, 0.8128], ["Hf", "1a", 0.2172, 0.2576, 0.5354], ["Hf", "1a", 0.2505, 0.0463, 0.7817], ["Hf", "1a", 0.2579, 0.5555, 0.2785], ["Hf", "1a", 0.2831, 0.8266, 0.0201], ["Hf", "1a", 0.4679, 0.7937, 0.7494], ["Hf", "1a", 0.4982, 0.5835, 0.0682], ["Hf", "1a", 0.5049, 0.0779, 0.5669], ["Hf", "1a", 0.5296, 0.2898, 0.3021], ["Hf", "1a", 0.7072, 0.7572, 0.5239], ["Hf", "1a", 0.7605, 0.044, 0.2793], ["Hf", "1a", 0.762, 0.5521, 0.79], ["Hf", "1a", 0.7959, 0.3377, 0.0407], ["Hf", "1a", 0.9773, 0.8036, 0.2574], ["O", "1a", 0.0123, 0.2694, 0.0521], ["O", "1a", 0.2692, 0.511, 0.5219], ["O", "1a", 0.4796, 0.3211, 0.5378], ["O", "1a", 0.5127, 0.0367, 0.3198], ["O", "1a", 0.5247, 0.0771, 0.8287], ["O", "1a", 0.7043, 0.5313, 0.0054], ["O", "1a", 0.7987, 0.5524, 0.5578], ["O", "1a", 0.9812, 0.0149, 0.7383], ["N", "1a", 0.0215, 0.7666, 0.018], ["N", "1a", 0.0237, 0.5849, 0.2892], ["N", "1a", 0.2022, 0.7701, 0.7402], ["N", "1a", 0.2251, 0.0041, 0.5117], ["N", "1a", 0.2384, 0.5778, 0.0429], ["N", "1a", 0.2844, 0.088, 0.0521], ["N", "1a", 0.3038, 0.3181, 0.8185], ["N", "1a", 0.482, 0.5022, 0.2765], ["N", "1a", 0.4884, 0.8196, 0.5069], ["N", "1a", 0.5256, 0.8088, 0.0102], ["N", "1a", 0.7179, 0.7798, 0.7887], ["N", "1a", 0.7314, 0.2695, 0.2291], ["N", "1a", 0.7705, 0.8212, 0.3322], ["N", "1a", 0.7815, 0.3041, 0.7715], ["N", "1a", 0.9832, 0.288, 0.5551], ["N", "1a", 0.9935, 0.0622, 0.2472]], "relaxed_in": "r²SCAN", "starting_structure": "a calculated one from the Materials Project"}, "values": {"electron_mass_mₑ": 0.71, "electron_masses_by_direction_mₑ": {"at 12° from [101]": 0.61, "at 12° from [011]": 0.68, "at 6° from [110]": 0.93}, "electron_density_of_states_mass_mₑ": 0.72, "effective_density_of_conduction_states_at_300_K_per_cm3": 1.5e+19, "conduction_bottom_at": "Γ", "distance_to_the_next_conduction_band_eV": 0.55, "hole_mass_mₑ": 1.7, "hole_masses_by_direction_mₑ": {"at 15° from [101]": 0.83, "at 19° from [011]": 2.4, "at 12° from [110]": 6.2}, "hole_density_of_states_mass_mₑ": 3.2, "effective_density_of_valence_states_at_300_K_per_cm3": 1.4e+20, "valence_top_at": "near k = (0.2, 0.27, −0.2)", "distance_to_the_next_valence_band_eV": 0.04}, "ground_state": {"method": "r²SCAN", "program": "dft", "energy_above_hull_meV_per_atom": 6, "magnetic_order": "none"}, "notes_on_the_results": {"notes": ["The remaining notes are on the crystal's structure and ground state.", "The crystal lies 6 meV per atom above another structure of this formula, one from the Materials Project in space group P1 too but with its atoms arranged differently."]}, "run_times": {"this_property": ["r²SCAN single point with band energies, 6 runs (40 atoms, 3×3×3 k-mesh): from 20 s (bands at 1 k-point) to 4.2 min (bands at 320 k-points) on 16 vCPUs (AMD EPYC), summing to 14 min.", "BoltzTraP2, band interpolation and Boltzmann transport (40 atoms, 6 bands, 591 irreducible k-points): 7 s on 4 vCPUs (AMD EPYC).", "Together these used 3.7 vCPU-hours."]}}